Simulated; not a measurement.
{"formula": "Sc4CuS2", "space_group": "Cmcm", "property": "relaxed structure and formation energy", "method": {"name": "r²SCAN", "program": "dft", "known_error": "On compounds other than oxides and halides in our tests, it missed measured formation enthalpies by 0.06 eV per atom and volumes by 1.6% on average. Its competing phases and elements may have used any of our builds. Put on one zero, their energies agreed within 0.13 meV per atom in nine of ten, but about one magnetic run in fifty ended in another state."}, "notes": ["A learned potential took the relaxation's first steps, and DFT finished it. No distortion of lower symmetry was looked for, except any that an order of spins or orbitals brings, so the crystal may be unstable against one.", "The hull is built from a list of measured and predicted phases of these elements, in the same method. Most of those were relaxed by a learned potential and then loosely by DFT, which in a few left the potential's cell as it was.", "In our tests the cohesive energies of 22 transition metals missed by 0.4 eV per atom on average, and a compound carries its elements' errors in proportion.", "The states at the Fermi level are averaged over about 0.1 eV.", "A label such as Sc1 counts that element's sites, in the structure's order.", "The formation energy is relative to hcp Sc (ferromagnetic in r²SCAN, unlike the real metal; the moments lower that metal by about 40 meV per Sc atom), fcc Cu and orthorhombic S₈.", "Our list of phases has no other structure of this formula, so none was compared."], "structure": {"cell": {"a": 3.607, "b": 11.825, "c": 12.556}, "sites": [["Sc", "4a", 0, 0, 0], ["Sc", "4c", 0, 0.4445, 0.25], ["Sc", "8f", 0, 0.276, 0.6238], ["Cu", "4c", 0, 0.1119, 0.25], ["S", "8f", 0, 0.3627, 0.0612]], "relaxed_in": "r²SCAN", "before_relaxation": {"source": "a calculated one from the Alexandria database", "space_group": "Cmcm", "cell": {"a": 3.612, "b": 11.872, "c": 12.596}, "sites": [["Sc", "4a", 0, 0, 0], ["Sc", "4c", 0, 0.444, 0.25], ["Sc", "8f", 0, 0.2759, 0.6221], ["Cu", "4c", 0, 0.1119, 0.25], ["S", "8f", 0, 0.3629, 0.0619]]}}, "values": {"formation_energy_eV_per_atom": -1.287, "energy_above_hull_meV_per_atom": 14, "cohesive_energy_eV_per_atom": 4.99, "band_gap_eV": 0.0, "states_at_fermi_level_per_eV_per_atom": 0.43, "unenhanced_sommerfeld_coefficient_mJ_per_K2_per_mol_of_atoms": 1.02, "density_g_per_cm3": 3.81, "volume_Å3_per_atom": 19.13, "magnetic_order": "none", "dimensions_of_bonding": 3, "is_polar": false, "nearest_neighbours_Å": {"Sc–S": 2.54, "Sc–Cu": 2.68}, "neighbours": {"Sc1": "4 S at 2.55 Å, 2 Cu at 3.41 Å and 12 Sc at 3.56 to 3.68 Å", "Sc2": "2 S at 2.56 Å, 2 Cu at 2.68 Å and 12 Sc at 3.55 to 3.68 Å", "Sc3": "3 S (1 at 2.54 and 2 at 2.56 Å), 2 Cu at 2.74 Å and 11 Sc at 3.17 to 3.66 Å", "Cu": "8 Sc (2 at 2.68, 4 at 2.74 and 2 at 3.41 Å)", "S": "6 Sc (1 at 2.54, 2 at 2.55 and 3 at 2.56 Å) [SSc₆ octahedron]"}, "shortest_distances_of_other_pairs_Å": {"Cu–Cu": 3.61}, "lowest_mixture_of_other_formulas": [{"formula": "ScS", "space_group": "P6_3/mmc", "share_of_atoms": 0.571, "formation_energy_eV_per_atom": -2.123, "structure_is_by_analogy": true}, {"formula": "Sc2Cu", "space_group": "Pnma", "share_of_atoms": 0.429, "formation_energy_eV_per_atom": -0.205, "structure_is_by_analogy": true}], "energy_above_that_mixture_meV_per_atom": 14}, "notes_on_the_results": {"notes": ["Through its 4 S, Sc1 shares edges with 4 Sc, and corners with 12 Sc (Sc–S–Sc 89 to 180°). Through its 2 S, Sc2 shares corners with 10 Sc (Sc–S–Sc 88 to 178°). Through its 3 S, Sc3 shares edges with 3 Sc, and corners with 9 Sc (Sc–S–Sc 88 to 180°). That count leaves out Cu.", "The relaxed crystal is itself among the listed phases, one from Alexandria.", "No lower state came from starting with parallel or opposed spins."]}, "run_times": {"relaxation_and_ground_state": ["The learned potential PET-MAD, first guess at the structure, which DFT may not use (14 atoms): 18 s on 4 vCPUs (AMD EPYC).", "r²SCAN single point, 7 runs: from 14 s (14 atoms, 48 k-points, spin-polarised) to 83 s (28 atoms, 90 k-points, spin-polarised, light settings) on 4 vCPUs, summing to 3.9 min.", "r²SCAN single point, 5 runs (spin-polarised, light settings): from 10 s (14 atoms, 180 k-points) to 50 s (28 atoms, 90 k-points) on 16 vCPUs, summing to 2.0 min.", "r²SCAN relaxation (14 atoms, 225 k-points, 6 steps): 60 s on 16 vCPUs (Intel Xeon).", "r²SCAN single point with band energies (14 atoms, 192 k-points, bands at 147 k-points): 11 s on 16 vCPUs (AMD EPYC).", "Together these used 67 vCPU-minutes."]}}